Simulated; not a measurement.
{"material": "amorphous Hf₀.₉La₀.₁O₁.₆₇N₀.₁₉ on GaN", "family": "amorphous insulators on GaN and silicon carbide", "design": {"channel": "GaN", "host": "Hf", "guest": "La", "share": 0.1, "nitrogen": 0.1}, "what": "one periodic stack of amorphous Hf₀.₉La₀.₁O₁.₆₇N₀.₁₉ and GaN(0001), with two interfaces", "formula": "Ga120Hf33La4H18N128O69", "method": "Quenched from the melt with the learned potential PET-MAD, and partly relaxed in r²SCAN with the channel's inner planes held. The barriers use this stack's line-up, HSE06 edges for the channel, and dielectric-dependent PBE0 edges for the vibrating glass. The channel is two mirrored halves, whose backs are capped with hydrogen and face each other across a gap.", "check_against_measurements": {"summary": "Barriers for holes were compared with 18 photoemission values from three groups, mostly of simple oxides on GaN. A change of insulator within one group's values was 0.63 eV off, against 1.03 eV for predicting no change, but among the metal oxides alone it was hardly better than predicting no change. Barriers for electrons failed the same check (1.6 eV off, no better than no change), and oxynitrides, the interface's own dipole and the other properties are unchecked.", "properties": {"barrier for holes": {"bar": "missed, with an error in a change of 0.63 eV, where 0.5 was allowed and predicting no change gives 1.03", "least_change_taken_as_resolved": "0.65 eV"}}, "failed": {"barrier for electrons": "an error in a change of 1.63 eV, against a bar of 0.50 and 1.60 for predicting no change"}}, "known_limit": "Against 12 measured cases on GaN and SiC, ten of this method's conduction edges were within about 0.8 eV, as often high as low. MgO's was about 3 eV too low, and that of an oxide of Al and Ti 1.5 eV too high. So a change in the barrier for electrons between insulators was no better than predicting none.", "caveats": ["By our own rule, a cell is partly crystallised if its cations' strongest Bragg peak is over half a perfect crystal's. Glassy ones have 0.15 to 0.4 of it, and some lie between.", "The hybrid's gaps of these glasses can miss those of real films by about 2 eV either way. Silica's is 9.9 eV against a measured 8.9 (Afanas'ev and Stesmans, 2000), and MgO's barriers on GaN are 2.3 eV for holes and 0.1 for electrons, against a measured 1.2 and 2.8 (Supardan and colleagues, 2019)."], "against_photoemission": "This very pair wasn't compared. In the check's HfO₂ on GaN, the barrier for holes is 0.31 eV above the median of 2 series of measurements (whose values span 1.3 eV). Nitrogen moves the valence edge, and this design may miss by another amount.", "quench_ps": 13.8, "partly_crystallised": false, "strongest_bragg_peak_of_the_cations": 0.29, "barriers_ev": {"electrons": 1.66, "holes": 0.288}, "r2scan_gap_at_one_k_point_ev": 2.257, "largest_force_left_ev_angstrom": 0.082, "structure_from_learned_potential": {"lattice_angstrom": [[9.567, 5.524, 0.0], [-9.567, 5.524, 0.0], [0.0, 0.0, 45.354]], "sites_fractional": [["Ga", 0.9941, 0.4977, 0.6203], ["Ga", 0.1638, 0.8348, 0.6111], ["Ga", 0.9964, 0.0035, 0.6173], ["Ga", 0.1636, 0.3314, 0.6177], ["Ga", 0.3301, 0.6695, 0.6179], ["Ga", 0.3281, 0.1661, 0.6192], ["Ga", 0.4939, 0.5016, 0.6199], ["Ga", 0.6624, 0.8344, 0.6177], ["Ga", 0.4997, 0.0031, 0.616], ["Ga", 0.6604, 0.3355, 0.6191], ["Ga", 0.8243, 0.6638, 0.6206], ["Ga", 0.8308, 0.1704, 0.6197], ["N", 0.1597, 0.6646, 0.6047], ["N", 0.331, 0.0006, 0.6031], ["N", 0.1637, 0.1657, 0.6032], ["N", 0.3286, 0.502, 0.6047], ["N", 0.4966, 0.8343, 0.6035], ["N", 0.4946, 0.3343, 0.6048], ["N", 0.6619, 0.6682, 0.6046], ["N", 0.8287, 0.0028, 0.6044], ["N", 0.6667, 0.1722, 0.6044], ["N", 0.8298, 0.5004, 0.6053], ["N", 0.9938, 0.8322, 0.6057], ["N", 0.997, 0.3338, 0.6048], ["Ga", 0.1656, 0.6643, 0.5607], ["Ga", 0.3345, 0.0019, 0.5601], ["Ga", 0.1669, 0.1669, 0.5609], ["Ga", 0.3334, 0.4999, 0.5616], ["Ga", 0.4999, 0.8332, 0.5608], ["Ga", 0.4996, 0.3338, 0.5618], ["Ga", 0.6656, 0.6663, 0.5617], ["Ga", 0.8323, 0.0008, 0.5614], ["Ga", 0.668, 0.1685, 0.5613], ["Ga", 0.833, 0.4999, 0.5621], ["Ga", 0.9968, 0.8327, 0.5609], ["Ga", 0.9995, 0.333, 0.5617], ["N", 0.0, 0.5, 0.5473], ["N", 0.1667, 0.8333, 0.5473], ["N", 0.0, 0.0, 0.5473], ["N", 0.1667, 0.3333, 0.5473], ["N", 0.3333, 0.6667, 0.5473], ["N", 0.3333, 0.1667, 0.5473], ["N", 0.5, 0.5, 0.5473], ["N", 0.6667, 0.8333, 0.5473], ["N", 0.5, 0.0, 0.5473], ["N", 0.6667, 0.3333, 0.5473], ["N", 0.8333, 0.6667, 0.5473], ["N", 0.8333, 0.1667, 0.5473], ["Ga", 0.0, 0.5, 0.5041], ["Ga", 0.1667, 0.8333, 0.5041], ["Ga", 0.0, 0.0, 0.5041], ["Ga", 0.1667, 0.3333, 0.5041], ["Ga", 0.3333, 0.6667, 0.5041], ["Ga", 0.3333, 0.1667, 0.5041], ["Ga", 0.5, 0.5, 0.5041], ["Ga", 0.6667, 0.8333, 0.5041], ["Ga", 0.5, 0.0, 0.5041], ["Ga", 0.6667, 0.3333, 0.5041], ["Ga", 0.8333, 0.6667, 0.5041], ["Ga", 0.8333, 0.1667, 0.5041], ["N", 0.1667, 0.6667, 0.49], ["N", 0.3333, 1.0, 0.49], ["N", 0.1667, 0.1667, 0.49], ["N", 0.3333, 0.5, 0.49], ["N", 0.5, 0.8333, 0.49], ["N", 0.5, 0.3333, 0.49], ["N", 0.6667, 0.6667, 0.49], ["N", 0.8333, 1.0, 0.49], ["N", 0.6667, 0.1667, 0.49], ["N", 0.8333, 0.5, 0.49], ["N", 0.0, 0.8333, 0.49], ["N", 1.0, 0.3333, 0.49], ["Ga", 0.1667, 0.6667, 0.4468], ["Ga", 0.3333, 1.0, 0.4468], ["Ga", 0.1667, 0.1667, 0.4468], ["Ga", 0.3333, 0.5, 0.4468], ["Ga", 0.5, 0.8333, 0.4468], ["Ga", 0.5, 0.3333, 0.4468], ["Ga", 0.6667, 0.6667, 0.4468], ["Ga", 0.8333, 1.0, 0.4468], ["Ga", 0.6667, 0.1667, 0.4468], ["Ga", 0.8333, 0.5, 0.4468], ["Ga", 0.0, 0.8333, 0.4468], ["Ga", 1.0, 0.3333, 0.4468], ["N", 0.0, 0.5, 0.4327], ["N", 0.1667, 0.8333, 0.4327], ["N", 0.0, 0.0, 0.4327], ["N", 0.1667, 0.3333, 0.4327], ["N", 0.3333, 0.6667, 0.4327], ["N", 0.3333, 0.1667, 0.4327], ["N", 0.5, 0.5, 0.4327], ["N", 0.6667, 0.8333, 0.4327], ["N", 0.5, 0.0, 0.4327], ["N", 0.6667, 0.3333, 0.4327], ["N", 0.8333, 0.6667, 0.4327], ["N", 0.8333, 0.1667, 0.4327], ["Ga", 0.0, 0.5, 0.3896], ["Ga", 0.1667, 0.8333, 0.3896], ["Ga", 0.0, 0.0, 0.3896], ["Ga", 0.1667, 0.3333, 0.3896], ["Ga", 0.3333, 0.6667, 0.3896], ["Ga", 0.3333, 0.1667, 0.3896], ["Ga", 0.5, 0.5, 0.3896], ["Ga", 0.6667, 0.8333, 0.3896], ["Ga", 0.5, 0.0, 0.3896], ["Ga", 0.6667, 0.3333, 0.3896], ["Ga", 0.8333, 0.6667, 0.3896], ["Ga", 0.8333, 0.1667, 0.3896], ["N", 0.1667, 0.6667, 0.3755], ["N", 0.3333, 1.0, 0.3755], ["N", 0.1667, 0.1667, 0.3755], ["N", 0.3333, 0.5, 0.3755], ["N", 0.5, 0.8333, 0.3755], ["N", 0.5, 0.3333, 0.3755], ["N", 0.6667, 0.6667, 0.3755], ["N", 0.8333, 1.0, 0.3755], ["N", 0.6667, 0.1667, 0.3755], ["N", 0.8333, 0.5, 0.3755], ["N", 0.0, 0.8333, 0.3755], ["N", 1.0, 0.3333, 0.3755], ["H", 0.3333, 1.0, 0.353], ["H", 0.1667, 0.1667, 0.353], ["H", 0.3333, 0.5, 0.353], ["H", 0.5, 0.8333, 0.353], ["H", 0.6667, 0.6667, 0.353], ["H", 0.6667, 0.1667, 0.353], ["H", 0.8333, 0.5, 0.353], ["H", 0.0, 0.8333, 0.353], ["H", 1.0, 0.3333, 0.353], ["Ga", 0.0059, 0.5004, 0.0007], ["Ga", 0.1698, 0.8381, 0.0009], ["Ga", 0.0023, 0.0009, 0.9983], ["Ga", 0.1677, 0.3304, 0.0041], ["Ga", 0.3344, 0.6657, 0.0008], ["Ga", 0.3338, 0.1679, 0.9999], ["Ga", 0.5051, 0.4985, 0.0025], ["Ga", 0.6712, 0.8289, 0.999], ["Ga", 0.5008, 0.0002, 0.9982], ["Ga", 0.6661, 0.3298, 0.0012], ["Ga", 0.8383, 0.6634, 0.0003], ["Ga", 0.8372, 0.1689, 0.9981], ["N", 0.1705, 0.6692, 0.0145], ["N", 0.3381, 0.0024, 0.0141], ["N", 0.1674, 0.1629, 0.0151], ["N", 0.337, 0.5014, 0.0149], ["N", 0.5033, 0.8334, 0.012], ["N", 0.5016, 0.3317, 0.0152], ["N", 0.6717, 0.6659, 0.0148], ["N", 0.8337, 0.9999, 0.0126], ["N", 0.6688, 0.1623, 0.0134], ["N", 0.8361, 0.4957, 0.0142], ["N", 0.001, 0.8347, 0.0136], ["N", 0.0003, 0.3325, 0.0149], ["Ga", 0.1671, 0.667, 0.0575], ["Ga", 0.3347, 0.0007, 0.0571], ["Ga", 0.1667, 0.1649, 0.0577], ["Ga", 0.3341, 0.5007, 0.0579], ["Ga", 0.5011, 0.8341, 0.0565], ["Ga", 0.5, 0.3327, 0.0578], ["Ga", 0.6679, 0.6673, 0.0575], ["Ga", 0.8337, 0.0004, 0.0563], ["Ga", 0.6672, 0.1655, 0.0568], ["Ga", 0.8336, 0.4995, 0.0573], ["Ga", 0.0001, 0.834, 0.0569], ["Ga", 0.9989, 0.3328, 0.0577], ["N", 0.0, 0.5, 0.0714], ["N", 0.1667, 0.8333, 0.0714], ["N", 0.0, 0.0, 0.0714], ["N", 0.1667, 0.3333, 0.0714], ["N", 0.3333, 0.6667, 0.0714], ["N", 0.3333, 0.1667, 0.0714], ["N", 0.5, 0.5, 0.0714], ["N", 0.6667, 0.8333, 0.0714], ["N", 0.5, 0.0, 0.0714], ["N", 0.6667, 0.3333, 0.0714], ["N", 0.8333, 0.6667, 0.0714], ["N", 0.8333, 0.1667, 0.0714], ["Ga", 0.0, 0.5, 0.1145], ["Ga", 0.1667, 0.8333, 0.1145], ["Ga", 0.0, 0.0, 0.1145], ["Ga", 0.1667, 0.3333, 0.1145], ["Ga", 0.3333, 0.6667, 0.1145], ["Ga", 0.3333, 0.1667, 0.1145], ["Ga", 0.5, 0.5, 0.1145], ["Ga", 0.6667, 0.8333, 0.1145], ["Ga", 0.5, 0.0, 0.1145], ["Ga", 0.6667, 0.3333, 0.1145], ["Ga", 0.8333, 0.6667, 0.1145], ["Ga", 0.8333, 0.1667, 0.1145], ["N", 0.1667, 0.6667, 0.1286], ["N", 0.3333, 1.0, 0.1286], ["N", 0.1667, 0.1667, 0.1286], ["N", 0.3333, 0.5, 0.1286], ["N", 0.5, 0.8333, 0.1286], ["N", 0.5, 0.3333, 0.1286], ["N", 0.6667, 0.6667, 0.1286], ["N", 0.8333, 1.0, 0.1286], ["N", 0.6667, 0.1667, 0.1286], ["N", 0.8333, 0.5, 0.1286], ["N", 0.0, 0.8333, 0.1286], ["N", 1.0, 0.3333, 0.1286], ["Ga", 0.1667, 0.6667, 0.1718], ["Ga", 0.3333, 1.0, 0.1718], ["Ga", 0.1667, 0.1667, 0.1718], ["Ga", 0.3333, 0.5, 0.1718], ["Ga", 0.5, 0.8333, 0.1718], ["Ga", 0.5, 0.3333, 0.1718], ["Ga", 0.6667, 0.6667, 0.1718], ["Ga", 0.8333, 1.0, 0.1718], ["Ga", 0.6667, 0.1667, 0.1718], ["Ga", 0.8333, 0.5, 0.1718], ["Ga", 0.0, 0.8333, 0.1718], ["Ga", 1.0, 0.3333, 0.1718], ["N", 0.0, 0.5, 0.1859], ["N", 0.1667, 0.8333, 0.1859], ["N", 0.0, 0.0, 0.1859], ["N", 0.1667, 0.3333, 0.1859], ["N", 0.3333, 0.6667, 0.1859], ["N", 0.3333, 0.1667, 0.1859], ["N", 0.5, 0.5, 0.1859], ["N", 0.6667, 0.8333, 0.1859], ["N", 0.5, 0.0, 0.1859], ["N", 0.6667, 0.3333, 0.1859], ["N", 0.8333, 0.6667, 0.1859], ["N", 0.8333, 0.1667, 0.1859], ["Ga", 0.0, 0.5, 0.2291], ["Ga", 0.1667, 0.8333, 0.2291], ["Ga", 0.0, 0.0, 0.2291], ["Ga", 0.1667, 0.3333, 0.2291], ["Ga", 0.3333, 0.6667, 0.2291], ["Ga", 0.3333, 0.1667, 0.2291], ["Ga", 0.5, 0.5, 0.2291], ["Ga", 0.6667, 0.8333, 0.2291], ["Ga", 0.5, 0.0, 0.2291], ["Ga", 0.6667, 0.3333, 0.2291], ["Ga", 0.8333, 0.6667, 0.2291], ["Ga", 0.8333, 0.1667, 0.2291], ["N", 0.1667, 0.6667, 0.2432], ["N", 0.3333, 1.0, 0.2432], ["N", 0.1667, 0.1667, 0.2432], ["N", 0.3333, 0.5, 0.2432], ["N", 0.5, 0.8333, 0.2432], ["N", 0.5, 0.3333, 0.2432], ["N", 0.6667, 0.6667, 0.2432], ["N", 0.8333, 1.0, 0.2432], ["N", 0.6667, 0.1667, 0.2432], ["N", 0.8333, 0.5, 0.2432], ["N", 0.0, 0.8333, 0.2432], ["N", 1.0, 0.3333, 0.2432], ["H", 0.3333, 1.0, 0.2657], ["H", 0.1667, 0.1667, 0.2657], ["H", 0.3333, 0.5, 0.2657], ["H", 0.5, 0.8333, 0.2657], ["H", 0.6667, 0.6667, 0.2657], ["H", 0.6667, 0.1667, 0.2657], ["H", 0.8333, 0.5, 0.2657], ["H", 0.0, 0.8333, 0.2657], ["H", 1.0, 0.3333, 0.2657], ["O", 0.3262, 0.6519, 0.9577], ["O", 0.367, 0.7652, 0.8177], ["Hf", 0.5859, 0.3505, 0.876], ["Hf", 0.827, 0.3515, 0.688], ["O", 0.6554, 0.6288, 0.7258], ["N", 0.2703, 0.3716, 0.8231], ["Hf", 0.8242, 0.0121, 0.6831], ["La", 0.7257, 0.1414, 0.8611], ["Hf", 0.6144, 0.6542, 0.869], ["Hf", 0.577, 0.7505, 0.7421], ["Hf", 0.6779, 0.2738, 0.795], ["O", 0.1589, 0.7978, 0.862], ["Hf", 0.2705, 0.6761, 0.7744], ["O", 0.1495, 0.5646, 0.7412], ["O", 0.048, 0.9993, 0.7818], ["N", 0.7865, 0.7627, 0.8958], ["O", 0.897, 0.1002, 0.8979], ["O", 0.4154, 0.9679, 0.8565], ["O", 0.4951, 0.755, 0.8655], ["O", 0.5035, 0.5006, 0.9614], ["O", 0.7092, 0.8734, 0.7807], ["Hf", 0.3382, 0.4878, 0.9411], ["O", 0.0, 0.6317, 0.9074], ["O", 0.7291, 0.5482, 0.8607], ["Hf", 0.4684, 0.1434, 0.6841], ["Hf", 0.8258, 0.0794, 0.7946], ["Hf", 0.0044, 0.4656, 0.8362], ["O", 0.8679, 0.201, 0.9567], ["O", 0.6397, 0.2116, 0.9011], ["O", 0.8424, 0.4368, 0.7714], ["O", 0.8986, 0.716, 0.7716], ["N", 0.3114, 0.1357, 0.6596], ["O", 0.191, 0.3581, 0.9103], ["Hf", 0.4345, 0.4576, 0.7961], ["Hf", 0.2561, 0.3719, 0.867], ["Hf", 0.7604, 0.5479, 0.7522], ["O", 0.9707, 0.6202, 0.8299], ["O", 0.5028, 0.3246, 0.7096], ["O", 0.217, 0.8247, 0.7858], ["Hf", 0.6376, 0.5138, 0.6857], ["O", 0.9795, 0.049, 0.7116], ["Hf", 0.484, 0.8447, 0.6824], ["O", 0.159, 0.1583, 0.8628], ["O", 0.6502, 0.2999, 0.961], ["O", 0.7319, 0.888, 0.8484], ["O", 0.4575, 0.4345, 0.8706], ["O", 0.9478, 0.8431, 0.8378], ["N", 0.5862, 0.4043, 0.7766], ["La", 0.8388, 0.4007, 0.9275], ["O", 0.0074, 0.2164, 0.7708], ["O", 0.6463, 0.3293, 0.6611], ["O", 0.1993, 0.3022, 0.7153], ["Hf", 0.9257, 0.9759, 0.869], ["O", 0.7913, 0.6392, 0.6597], ["O", 0.4265, 0.6816, 0.7113], ["O", 0.0595, 0.9224, 0.8891], ["O", 0.9849, 0.0161, 0.6577], ["O", 0.4994, 0.6188, 0.9118], ["La", 0.5509, 0.8571, 0.9253], ["O", 0.3195, 0.7697, 0.9081], ["Hf", 0.0388, 0.8226, 0.8015], ["N", 0.2895, 0.262, 0.7734], ["O", 0.9876, 0.4764, 0.6607], ["N", 0.6654, 0.9322, 0.7157], ["La", 0.199, 0.4918, 0.6932], ["Hf", 0.5769, 0.8158, 0.8181], ["Hf", 0.1561, 0.6934, 0.9372], ["O", 0.1655, 0.3133, 0.658], ["O", 0.5041, 0.0127, 0.6563], ["O", 0.8878, 0.3722, 0.8719], ["O", 0.9556, 0.3397, 0.7163], ["Hf", 0.3978, 0.9725, 0.8109], ["Hf", 0.9859, 0.385, 0.76], ["O", 0.8316, 0.6393, 0.9603], ["O", 0.3296, 0.6952, 0.6581], ["O", 0.4224, 0.6049, 0.7724], ["O", 0.3953, 0.1711, 0.8947], ["Hf", 0.2493, 0.0157, 0.8682], ["O", 0.3469, 0.1775, 0.9598], ["O", 0.6531, 0.1955, 0.71], ["O", 0.1885, 0.5261, 0.86], ["O", 0.9558, 0.1056, 0.829], ["O", 0.497, 0.003, 0.9554], ["N", 0.2567, 0.0412, 0.8227], ["O", 0.4225, 0.9621, 0.7086], ["O", 0.8596, 0.2859, 0.8145], ["Hf", 0.1657, 0.16, 0.682], ["O", 0.7586, 0.1768, 0.7638], ["O", 0.2549, 0.0996, 0.7228], ["O", 0.6093, 0.2654, 0.8368], ["O", 0.4624, 0.849, 0.7612], ["O", 0.0324, 0.5174, 0.9598], ["Hf", 0.1625, 0.1609, 0.8139], ["O", 0.6663, 0.7995, 0.958], ["Hf", 0.4867, 0.1662, 0.9369], ["Hf", 0.9389, 0.7063, 0.872], ["Hf", 0.016, 0.1823, 0.9364], ["O", 0.7979, 0.4938, 0.7116], ["O", 0.6587, 0.8605, 0.6588], ["Hf", 0.6927, 0.6427, 0.9348], ["O", 0.8262, 0.1729, 0.6622], ["O", 0.6514, 0.4553, 0.9148], ["O", 0.1147, 0.5062, 0.7958], ["O", 0.569, 0.6256, 0.823], ["O", 0.178, 0.8431, 0.9606], ["O", 0.4894, 0.1173, 0.7727], ["O", 0.1751, 0.3342, 0.9637], ["Hf", 0.3066, 0.7421, 0.8643], ["Hf", 0.4254, 0.2381, 0.7493], ["N", 0.6238, 0.0303, 0.8131], ["Hf", 0.1139, 0.1392, 0.7463], ["Hf", 0.5867, 0.0375, 0.7394], ["O", 0.4903, 0.5033, 0.6601], ["O", 0.0054, 0.0313, 0.9584]]}, "structure_after_r2scan": {"lattice_angstrom": [[9.567, 5.524, 0.0], [-9.567, 5.524, 0.0], [0.0, 0.0, 45.354]], "sites_fractional": [["Ga", 0.9939, 0.4964, 0.6207], ["Ga", 0.1646, 0.8348, 0.612], ["Ga", 0.9967, 0.0025, 0.6172], ["Ga", 0.1638, 0.3308, 0.6178], ["Ga", 0.3305, 0.6689, 0.6182], ["Ga", 0.3287, 0.1654, 0.6192], ["Ga", 0.4945, 0.5008, 0.6201], ["Ga", 0.6626, 0.8335, 0.618], ["Ga", 0.4996, 0.0026, 0.6168], ["Ga", 0.6605, 0.3345, 0.6197], ["Ga", 0.8248, 0.6629, 0.6208], ["Ga", 0.8309, 0.1689, 0.6201], ["N", 0.1599, 0.6642, 0.6049], ["N", 0.3318, 0.9999, 0.6031], ["N", 0.1639, 0.1653, 0.6032], ["N", 0.3292, 0.5015, 0.6047], ["N", 0.497, 0.8342, 0.6038], ["N", 0.4955, 0.3339, 0.6048], ["N", 0.6624, 0.6676, 0.6046], ["N", 0.8288, 0.002, 0.6044], ["N", 0.6669, 0.1711, 0.6048], ["N", 0.8299, 0.4994, 0.6054], ["N", 0.9943, 0.8314, 0.6055], ["N", 0.9969, 0.3326, 0.6049], ["Ga", 0.1655, 0.6643, 0.5611], ["Ga", 0.3346, 0.0017, 0.5603], ["Ga", 0.167, 0.167, 0.561], ["Ga", 0.3334, 0.4999, 0.5618], ["Ga", 0.5, 0.8333, 0.5612], ["Ga", 0.4999, 0.3339, 0.562], ["Ga", 0.6658, 0.6664, 0.5619], ["Ga", 0.8322, 0.0008, 0.5615], ["Ga", 0.6679, 0.1684, 0.5617], ["Ga", 0.8328, 0.4997, 0.5624], ["Ga", 0.9971, 0.8326, 0.5612], ["Ga", 0.9993, 0.3329, 0.562], ["N", 0.0, 0.5, 0.5473], ["N", 0.1667, 0.8333, 0.5473], ["N", 0.0, 0.0, 0.5473], ["N", 0.1667, 0.3333, 0.5473], ["N", 0.3333, 0.6667, 0.5473], ["N", 0.3333, 0.1667, 0.5473], ["N", 0.5, 0.5, 0.5473], ["N", 0.6667, 0.8333, 0.5473], ["N", 0.5, 0.0, 0.5473], ["N", 0.6667, 0.3333, 0.5473], ["N", 0.8333, 0.6667, 0.5473], ["N", 0.8333, 0.1667, 0.5473], ["Ga", 0.0, 0.5, 0.5041], ["Ga", 0.1667, 0.8333, 0.5041], ["Ga", 0.0, 0.0, 0.5041], ["Ga", 0.1667, 0.3333, 0.5041], ["Ga", 0.3333, 0.6667, 0.5041], ["Ga", 0.3333, 0.1667, 0.5041], ["Ga", 0.5, 0.5, 0.5041], ["Ga", 0.6667, 0.8333, 0.5041], ["Ga", 0.5, 0.0, 0.5041], ["Ga", 0.6667, 0.3333, 0.5041], ["Ga", 0.8333, 0.6667, 0.5041], ["Ga", 0.8333, 0.1667, 0.5041], ["N", 0.1667, 0.6667, 0.49], ["N", 0.3333, 1.0, 0.49], ["N", 0.1667, 0.1667, 0.49], ["N", 0.3333, 0.5, 0.49], ["N", 0.5, 0.8333, 0.49], ["N", 0.5, 0.3333, 0.49], ["N", 0.6667, 0.6667, 0.49], ["N", 0.8333, 1.0, 0.49], ["N", 0.6667, 0.1667, 0.49], ["N", 0.8333, 0.5, 0.49], ["N", 0.0, 0.8333, 0.49], ["N", 1.0, 0.3333, 0.49], ["Ga", 0.1667, 0.6667, 0.4468], ["Ga", 0.3333, 1.0, 0.4468], ["Ga", 0.1667, 0.1667, 0.4468], ["Ga", 0.3333, 0.5, 0.4468], ["Ga", 0.5, 0.8333, 0.4468], ["Ga", 0.5, 0.3333, 0.4468], ["Ga", 0.6667, 0.6667, 0.4468], ["Ga", 0.8333, 1.0, 0.4468], ["Ga", 0.6667, 0.1667, 0.4468], ["Ga", 0.8333, 0.5, 0.4468], ["Ga", 0.0, 0.8333, 0.4468], ["Ga", 1.0, 0.3333, 0.4468], ["N", 0.0, 0.5, 0.4327], ["N", 0.1667, 0.8333, 0.4327], ["N", 0.0, 0.0, 0.4327], ["N", 0.1667, 0.3333, 0.4327], ["N", 0.3333, 0.6667, 0.4327], ["N", 0.3333, 0.1667, 0.4327], ["N", 0.5, 0.5, 0.4327], ["N", 0.6667, 0.8333, 0.4327], ["N", 0.5, 0.0, 0.4327], ["N", 0.6667, 0.3333, 0.4327], ["N", 0.8333, 0.6667, 0.4327], ["N", 0.8333, 0.1667, 0.4327], ["Ga", 0.0, 0.5, 0.3896], ["Ga", 0.1667, 0.8333, 0.3896], ["Ga", 0.0, 0.0, 0.3896], ["Ga", 0.1667, 0.3333, 0.3896], ["Ga", 0.3333, 0.6667, 0.3896], ["Ga", 0.3333, 0.1667, 0.3896], ["Ga", 0.5, 0.5, 0.3896], ["Ga", 0.6667, 0.8333, 0.3896], ["Ga", 0.5, 0.0, 0.3896], ["Ga", 0.6667, 0.3333, 0.3896], ["Ga", 0.8333, 0.6667, 0.3896], ["Ga", 0.8333, 0.1667, 0.3896], ["N", 0.1667, 0.6667, 0.3755], ["N", 0.3333, 1.0, 0.3755], ["N", 0.1667, 0.1667, 0.3755], ["N", 0.3333, 0.5, 0.3755], ["N", 0.5, 0.8333, 0.3755], ["N", 0.5, 0.3333, 0.3755], ["N", 0.6667, 0.6667, 0.3755], ["N", 0.8333, 1.0, 0.3755], ["N", 0.6667, 0.1667, 0.3755], ["N", 0.8333, 0.5, 0.3755], ["N", 0.0, 0.8333, 0.3755], ["N", 1.0, 0.3333, 0.3755], ["H", 0.3333, 1.0, 0.353], ["H", 0.1667, 0.1667, 0.353], ["H", 0.3333, 0.5, 0.353], ["H", 0.5, 0.8333, 0.353], ["H", 0.6667, 0.6667, 0.353], ["H", 0.6667, 0.1667, 0.353], ["H", 0.8333, 0.5, 0.353], ["H", 0.0, 0.8333, 0.353], ["H", 1.0, 0.3333, 0.353], ["Ga", 0.0067, 0.5012, 0.0007], ["Ga", 0.1708, 0.8388, 0.0009], ["Ga", 0.0034, 0.0018, 0.9984], ["Ga", 0.169, 0.3314, 0.0039], ["Ga", 0.3349, 0.6659, 0.0005], ["Ga", 0.3354, 0.1685, 0.9998], ["Ga", 0.5055, 0.499, 0.0023], ["Ga", 0.6715, 0.8295, 0.9987], ["Ga", 0.5019, 0.0011, 0.9979], ["Ga", 0.6677, 0.3307, 0.0009], ["Ga", 0.8388, 0.6644, 0.0005], ["Ga", 0.8389, 0.1702, 0.998], ["N", 0.1715, 0.6698, 0.0145], ["N", 0.3394, 0.003, 0.0141], ["N", 0.169, 0.1639, 0.0151], ["N", 0.338, 0.5022, 0.015], ["N", 0.5037, 0.834, 0.0121], ["N", 0.5032, 0.3327, 0.0151], ["N", 0.6721, 0.6667, 0.0148], ["N", 0.8345, 0.0006, 0.0126], ["N", 0.67, 0.1632, 0.0134], ["N", 0.8371, 0.4965, 0.0143], ["N", 0.0021, 0.8356, 0.0138], ["N", 0.0019, 0.3335, 0.0149], ["Ga", 0.1672, 0.6671, 0.0574], ["Ga", 0.3348, 0.0008, 0.0569], ["Ga", 0.1669, 0.1652, 0.0576], ["Ga", 0.3342, 0.5008, 0.0578], ["Ga", 0.501, 0.8342, 0.0563], ["Ga", 0.5002, 0.3327, 0.0576], ["Ga", 0.6678, 0.6673, 0.0574], ["Ga", 0.8337, 0.0005, 0.0561], ["Ga", 0.6672, 0.1655, 0.0566], ["Ga", 0.8336, 0.4994, 0.0572], ["Ga", 0.0002, 0.8342, 0.0569], ["Ga", 0.9991, 0.333, 0.0575], ["N", 0.0, 0.5, 0.0714], ["N", 0.1667, 0.8333, 0.0714], ["N", 0.0, 0.0, 0.0714], ["N", 0.1667, 0.3333, 0.0714], ["N", 0.3333, 0.6667, 0.0714], ["N", 0.3333, 0.1667, 0.0714], ["N", 0.5, 0.5, 0.0714], ["N", 0.6667, 0.8333, 0.0714], ["N", 0.5, 0.0, 0.0714], ["N", 0.6667, 0.3333, 0.0714], ["N", 0.8333, 0.6667, 0.0714], ["N", 0.8333, 0.1667, 0.0714], ["Ga", 0.0, 0.5, 0.1145], ["Ga", 0.1667, 0.8333, 0.1145], ["Ga", 0.0, 0.0, 0.1145], ["Ga", 0.1667, 0.3333, 0.1145], ["Ga", 0.3333, 0.6667, 0.1145], ["Ga", 0.3333, 0.1667, 0.1145], ["Ga", 0.5, 0.5, 0.1145], ["Ga", 0.6667, 0.8333, 0.1145], ["Ga", 0.5, 0.0, 0.1145], ["Ga", 0.6667, 0.3333, 0.1145], ["Ga", 0.8333, 0.6667, 0.1145], ["Ga", 0.8333, 0.1667, 0.1145], ["N", 0.1667, 0.6667, 0.1286], ["N", 0.3333, 1.0, 0.1286], ["N", 0.1667, 0.1667, 0.1286], ["N", 0.3333, 0.5, 0.1286], ["N", 0.5, 0.8333, 0.1286], ["N", 0.5, 0.3333, 0.1286], ["N", 0.6667, 0.6667, 0.1286], ["N", 0.8333, 1.0, 0.1286], ["N", 0.6667, 0.1667, 0.1286], ["N", 0.8333, 0.5, 0.1286], ["N", 0.0, 0.8333, 0.1286], ["N", 1.0, 0.3333, 0.1286], ["Ga", 0.1667, 0.6667, 0.1718], ["Ga", 0.3333, 1.0, 0.1718], ["Ga", 0.1667, 0.1667, 0.1718], ["Ga", 0.3333, 0.5, 0.1718], ["Ga", 0.5, 0.8333, 0.1718], ["Ga", 0.5, 0.3333, 0.1718], ["Ga", 0.6667, 0.6667, 0.1718], ["Ga", 0.8333, 1.0, 0.1718], ["Ga", 0.6667, 0.1667, 0.1718], ["Ga", 0.8333, 0.5, 0.1718], ["Ga", 0.0, 0.8333, 0.1718], ["Ga", 1.0, 0.3333, 0.1718], ["N", 0.0, 0.5, 0.1859], ["N", 0.1667, 0.8333, 0.1859], ["N", 0.0, 0.0, 0.1859], ["N", 0.1667, 0.3333, 0.1859], ["N", 0.3333, 0.6667, 0.1859], ["N", 0.3333, 0.1667, 0.1859], ["N", 0.5, 0.5, 0.1859], ["N", 0.6667, 0.8333, 0.1859], ["N", 0.5, 0.0, 0.1859], ["N", 0.6667, 0.3333, 0.1859], ["N", 0.8333, 0.6667, 0.1859], ["N", 0.8333, 0.1667, 0.1859], ["Ga", 0.0, 0.5, 0.2291], ["Ga", 0.1667, 0.8333, 0.2291], ["Ga", 0.0, 0.0, 0.2291], ["Ga", 0.1667, 0.3333, 0.2291], ["Ga", 0.3333, 0.6667, 0.2291], ["Ga", 0.3333, 0.1667, 0.2291], ["Ga", 0.5, 0.5, 0.2291], ["Ga", 0.6667, 0.8333, 0.2291], ["Ga", 0.5, 0.0, 0.2291], ["Ga", 0.6667, 0.3333, 0.2291], ["Ga", 0.8333, 0.6667, 0.2291], ["Ga", 0.8333, 0.1667, 0.2291], ["N", 0.1667, 0.6667, 0.2432], ["N", 0.3333, 1.0, 0.2432], ["N", 0.1667, 0.1667, 0.2432], ["N", 0.3333, 0.5, 0.2432], ["N", 0.5, 0.8333, 0.2432], ["N", 0.5, 0.3333, 0.2432], ["N", 0.6667, 0.6667, 0.2432], ["N", 0.8333, 1.0, 0.2432], ["N", 0.6667, 0.1667, 0.2432], ["N", 0.8333, 0.5, 0.2432], ["N", 0.0, 0.8333, 0.2432], ["N", 1.0, 0.3333, 0.2432], ["H", 0.3333, 1.0, 0.2657], ["H", 0.1667, 0.1667, 0.2657], ["H", 0.3333, 0.5, 0.2657], ["H", 0.5, 0.8333, 0.2657], ["H", 0.6667, 0.6667, 0.2657], ["H", 0.6667, 0.1667, 0.2657], ["H", 0.8333, 0.5, 0.2657], ["H", 0.0, 0.8333, 0.2657], ["H", 1.0, 0.3333, 0.2657], ["O", 0.3269, 0.6505, 0.9578], ["O", 0.3712, 0.7637, 0.818], ["Hf", 0.5892, 0.3517, 0.8756], ["Hf", 0.8254, 0.3472, 0.6882], ["O", 0.6582, 0.6271, 0.7258], ["N", 0.2715, 0.3674, 0.8228], ["Hf", 0.8249, 0.0084, 0.6835], ["La", 0.7327, 0.1419, 0.8608], ["Hf", 0.617, 0.6559, 0.8688], ["Hf", 0.578, 0.7465, 0.742], ["Hf", 0.6828, 0.2733, 0.795], ["O", 0.1614, 0.7962, 0.8619], ["Hf", 0.273, 0.6737, 0.7741], ["O", 0.1508, 0.5616, 0.7412], ["O", 0.0484, 0.9957, 0.7817], ["N", 0.7889, 0.7628, 0.8959], ["O", 0.8969, 0.0976, 0.8982], ["O", 0.417, 0.9681, 0.8563], ["O", 0.5014, 0.7629, 0.8667], ["O", 0.5026, 0.5001, 0.9615], ["O", 0.7117, 0.8697, 0.7804], ["Hf", 0.3398, 0.4883, 0.9403], ["O", 0.0015, 0.6324, 0.908], ["O", 0.7324, 0.5489, 0.8608], ["Hf", 0.4599, 0.1369, 0.6858], ["Hf", 0.8302, 0.075, 0.7938], ["Hf", 0.0093, 0.4656, 0.8358], ["O", 0.8733, 0.2033, 0.9569], ["O", 0.6427, 0.2103, 0.9011], ["O", 0.8456, 0.4349, 0.7709], ["O", 0.9027, 0.7131, 0.7718], ["N", 0.3103, 0.1322, 0.6593], ["O", 0.193, 0.3562, 0.91], ["Hf", 0.4362, 0.4553, 0.7959], ["Hf", 0.2585, 0.3702, 0.8665], ["Hf", 0.7656, 0.5473, 0.7519], ["O", 0.9735, 0.6185, 0.8299], ["O", 0.5044, 0.3265, 0.7095], ["O", 0.2189, 0.8209, 0.7862], ["Hf", 0.6398, 0.5123, 0.6857], ["O", 0.9822, 0.046, 0.7116], ["Hf", 0.4844, 0.8425, 0.6827], ["O", 0.1613, 0.1569, 0.8627], ["O", 0.6545, 0.3014, 0.9608], ["O", 0.7348, 0.881, 0.8481], ["O", 0.4594, 0.4329, 0.8707], ["O", 0.954, 0.8443, 0.8381], ["N", 0.591, 0.404, 0.7765], ["La", 0.843, 0.3988, 0.9263], ["O", 0.0137, 0.2138, 0.7708], ["O", 0.6464, 0.3283, 0.6614], ["O", 0.1993, 0.2986, 0.7153], ["Hf", 0.9277, 0.9731, 0.8695], ["O", 0.7943, 0.6413, 0.66], ["O", 0.4262, 0.6798, 0.7117], ["O", 0.062, 0.9206, 0.8894], ["O", 0.9853, 0.0146, 0.6574], ["O", 0.502, 0.6178, 0.9116], ["La", 0.5541, 0.8588, 0.9241], ["O", 0.3208, 0.7694, 0.9081], ["Hf", 0.042, 0.82, 0.8018], ["N", 0.2931, 0.2582, 0.7732], ["O", 0.9866, 0.4731, 0.6608], ["N", 0.6664, 0.9294, 0.7158], ["La", 0.1986, 0.4902, 0.6935], ["Hf", 0.5805, 0.8152, 0.8178], ["Hf", 0.1583, 0.6938, 0.9372], ["O", 0.1655, 0.3123, 0.6578], ["O", 0.5008, 0.0106, 0.6571], ["O", 0.8947, 0.3748, 0.8722], ["O", 0.9553, 0.3373, 0.7164], ["Hf", 0.3997, 0.9707, 0.8106], ["Hf", 0.9885, 0.3813, 0.7602], ["O", 0.832, 0.6424, 0.9608], ["O", 0.3297, 0.693, 0.6582], ["O", 0.4228, 0.601, 0.7721], ["O", 0.3981, 0.1712, 0.8947], ["Hf", 0.252, 0.0151, 0.8681], ["O", 0.3516, 0.1777, 0.9599], ["O", 0.6497, 0.1933, 0.7105], ["O", 0.1933, 0.5266, 0.8599], ["O", 0.9547, 0.1032, 0.8293], ["O", 0.5004, 0.0045, 0.9555], ["N", 0.2582, 0.0388, 0.8226], ["O", 0.4227, 0.9567, 0.7096], ["O", 0.8654, 0.2869, 0.8143], ["Hf", 0.1654, 0.1589, 0.6816], ["O", 0.7638, 0.1742, 0.7636], ["O", 0.2655, 0.1009, 0.7216], ["O", 0.6151, 0.268, 0.8366], ["O", 0.4662, 0.8475, 0.7619], ["O", 0.0339, 0.5187, 0.9601], ["Hf", 0.1619, 0.157, 0.8138], ["O", 0.6649, 0.799, 0.9579], ["Hf", 0.491, 0.1681, 0.9364], ["Hf", 0.9425, 0.7057, 0.872], ["Hf", 0.0195, 0.1825, 0.9362], ["O", 0.8001, 0.4918, 0.7111], ["O", 0.659, 0.8591, 0.6588], ["Hf", 0.6939, 0.6417, 0.9346], ["O", 0.8248, 0.1685, 0.6624], ["O", 0.6542, 0.4548, 0.9149], ["O", 0.119, 0.5044, 0.7958], ["O", 0.565, 0.6219, 0.8232], ["O", 0.1809, 0.8428, 0.9608], ["O", 0.4936, 0.1169, 0.7733], ["O", 0.1785, 0.3352, 0.9637], ["Hf", 0.3106, 0.7426, 0.864], ["Hf", 0.4335, 0.2404, 0.7498], ["N", 0.6296, 0.0297, 0.813], ["Hf", 0.1188, 0.1347, 0.7461], ["Hf", 0.5889, 0.0354, 0.7398], ["O", 0.4926, 0.5027, 0.6601], ["O", 0.0084, 0.0327, 0.9587]]}, "definitions": "The barrier for holes is the channel's valence edge less the insulator's, and that for electrons is the insulator's conduction edge less the channel's. By our own rule, the glass's valence edge passes over one filled level for every 20 anions, which in oxides usually puts it 0.2 to 0.7 eV under the highest, and with nitrogen can put it further. Its conduction edge passes over up to as many empty levels that are spread over fewer than ten atoms.", "run_times": ["r²SCAN and HSE06 on the channel's crystal (4 atoms): 11 s on 16 vCPUs (Intel Xeon).", "melt, quench and vibrations of the glass with PET-MAD, 6 runs (100 atoms): 1,601 to 2,308 s each on 4 vCPUs (AMD EPYC).", "r²SCAN relaxation of the glass in the DFT code, 6 runs (100 atoms): 247 to 992 s each on 16 vCPUs (Intel Xeon).", "levels of the glass in the DFT code, once with HSE06 and twice with dielectric-dependent PBE0, 6 runs (100 atoms): 444 to 2,434 s each on 16 vCPUs (AMD EPYC, Intel Xeon).", "melt and quench of the insulator on the channel with PET-MAD, 10 runs (282 atoms): 756 to 1,665 s each on 16 vCPUs (AMD EPYC, Intel Xeon).", "r²SCAN relaxation of the stack in the DFT code, 10 runs (372 atoms): 411 to 921 s each on 16 vCPUs (AMD EPYC, Intel Xeon)."]}